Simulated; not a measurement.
{"formula": "BiPtSbO6", "space_group": "P-31c", "property": "electric field gradients and quadrupole couplings", "method": {"name": "r²SCAN", "program": "dft", "known_error": "In our tests on 74 crystals, 83 quadrupole couplings of various elements lay typically 10% from the measured ones, and within 25% four times in five, though small ones can be far off."}, "notes": ["The gradients are for atoms at rest. Vzz is the tensor's principal value of largest size. A coupling is the size of eQVzz/h, for the isotope's tabulated quadrupole moment Q (Stone, IAEA, INDC(NDS)-0833, 2021, and for Bi arXiv:2503.19488). The gradients are calculated with harder PAW data than usual, which can change the gradients at elements other than Bi by about a tenth.", "Spin–orbit coupling is left out, which can move the gradients at and beside Bi, Pt and Sb. In our tests it moved some heavy elements' by next to nothing, and Bi's in Bi₂Se₃ by over half.", "The remaining notes are on the crystal's structure and ground state.", "In our tests on compounds of Rh, Ir, Pd, Pt or Au with oxygen or a halogen, the gap in r²SCAN was typically 30 to 50% narrower than HSE06's, which may itself be too wide.", "With spin–orbit coupling a gap in r²SCAN is usually too narrow, so it needn't be nearer the real one than the gap without."], "structure": {"cell": {"a": 5.282, "c": 9.945}, "sites": [["Bi", "2b", 0, 0, 0], ["Pt", "2c", "1/3", "2/3", 0.25], ["Sb", "2d", "2/3", "1/3", 0.25], ["O", "12i", 0.0019, 0.3643, 0.6407]], "relaxed_in": "r²SCAN", "starting_structure": "a calculated one from the Alexandria database"}, "values": {"sites": {"Bi": {"Vzz_1e21_V_per_m2": -13.2, "asymmetry": 0.0, "Vzz_axis": "along c", "isotope": "209Bi", "quadrupole_coupling_size_MHz": 135, "highest_NQR_line_MHz": 22.5}, "Pt": {"Vzz_1e21_V_per_m2": null}, "Sb": {"Vzz_1e21_V_per_m2": 7.06, "asymmetry": 0.0, "isotope": "121Sb", "quadrupole_coupling_size_MHz": 92.7, "highest_NQR_line_MHz": 27.8}, "O": {"Vzz_1e21_V_per_m2": -12.8, "asymmetry": 0.39, "isotope": "17O", "quadrupole_coupling_size_MHz": 7.95, "highest_NQR_line_MHz": 2.32}}}, "ground_state": {"method": "r²SCAN", "program": "dft", "energy_above_hull_meV_per_atom": 7, "magnetic_order": "none"}, "notes_on_the_results": {"notes": ["In 10²¹ V/m², Vzz comes out as −0.42 (asymmetry 0.00) at Pt. That isn't given as a value, since it's what is left of large parts that cancel, on which our codes have disagreed.", "By Löwdin's projections, Bi's p orbital along the axis of Vzz holds 0.52 electrons, and the two across it 0.46 each on average. These counts move charge from anions to cations, so they compare only between sites with like neighbours, and to about 0.03 electron. In our tests an imbalance of under 0.2 electron followed the gradient poorly."]}, "run_times": {"this_property": ["r²SCAN single point with electric field gradients (18 atoms, 196 k-points, 800 eV cutoff): 27 s on 4 vCPUs (AMD EPYC).", "r²SCAN single point (18 atoms, 196 k-points): 17 s on 4 vCPUs (AMD EPYC).", "Together these used 2.9 vCPU-minutes."]}}